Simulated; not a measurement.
{"formula": "TaAgAu2", "space_group": "P4/mmm", "property": "plasma frequency and Fermi velocity", "method": {"name": "r²SCAN", "program": "The DFT code and BoltzTraP2 26.3.1", "known_error": "In our tests on 28 metals, its plasma frequencies missed the measured ones by 13% in the median and were mostly too high, most of all in the magnets Fe and FeSn, at 1.7 and 2.6 times the measured."}, "notes": ["BoltzTraP2 interpolated the bands from 270 irreducible k-points. The sums over the Fermi surface are at 300 K, without spin–orbit coupling. The plasma frequency is Drude's, unscreened. All electrons are taken to have one mean free path λ, which isn't calculated. Correlations that make electrons heavier are left out."], "values": {"plasma_frequency_eV": 6.5, "rms_fermi_velocity_1e5_m_per_s": 7.22, "resistivity_times_mean_free_path_1e-16_ohm_m2": 8.85, "lowest_plasma_frequency_eV": 5.32, "highest_plasma_frequency_eV": 7.02, "resistivity_times_mean_free_path_along_best_axis_1e-16_ohm_m2": 7.71, "resistivity_times_mean_free_path_along_worst_axis_1e-16_ohm_m2": 12.5}, "structure": {"cell": {"a": 2.926, "c": 8.108}, "sites": [["Ta", "1a", 0, 0, 0], ["Ag", "1b", 0, 0, 0.5], ["Au", "2h", 0.5, 0.5, 0.2439]], "relaxed_in": "r²SCAN", "starting_structure": "a calculated one from the Alexandria database"}, "ground_state": {"method": "r²SCAN", "program": "dft", "energy_above_hull_meV_per_atom": 49, "magnetic_order": "none"}, "notes_on_the_results": {"notes": ["The plasma frequency is 7.02 eV in the ab plane and 5.32 along c, with a root mean square of 6.50. On their own k-mesh, these sums have 0.54 states per eV and atom at the Fermi level.", "The resistivity times λ is 7.71 × 10⁻¹⁶ Ω m² in the ab plane and 12.5 along c, with a harmonic mean of 8.85."]}, "run_times": {"this_property": ["r²SCAN single point with band energies, 3 runs (4 atoms, 600 k-points): from 11 s (bands at 105 k-points) to 16 s (bands at 320 k-points) on 4 vCPUs (AMD EPYC), summing to 38 s.", "BoltzTraP2, band interpolation and Boltzmann transport, 2 runs (4 atoms, 5 bands): 15 s (105 irreducible k-points) and 15 s (270 irreducible k-points) on 4 vCPUs (AMD EPYC).", "Together these used 4.5 vCPU-minutes."]}}